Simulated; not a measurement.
{"formula": "SrZn2Sn2", "space_group": "I4/mmm", "property": "optical response and colour of a metal", "method": {"name": "r²SCAN", "program": "dft", "known_error": "In our tests on 21 metals, its reflectance near 633 nm missed the measured one by 4 percentage points in the median, but by 19 to 28 in copper, TiN and AuAl₂, and in an earlier test by 38 in VN."}, "notes": ["The spectrum is that of independent particles, without local fields or spin–orbit coupling. The free electrons' damping isn't calculated, but taken as 0.1 eV. The transitions between bands are smeared by 0.1 eV, and their lifetimes, which would smooth peaks and dips, are left out.", "A reflectance is a flat surface's at normal incidence, and the colour is that of its mirror reflection in daylight. They and ε are means over polarisations. The film is free-standing and has that mean ε, and the sunlight is AM1.5G. The sphere is far smaller than the wavelength, and a value for a range is a mean over photon energy. The dip is the lowest clear local minimum from 390 to 750 nm, and its place is only rough.", "The lowest plasmon is taken as the first energy at which ε₁ rises through zero with an ε₂ under 2, or under 5 if that zero is sharp. The strongest peak of energy loss can lie far higher. Over 8 eV ε₁ often grazes zero, so the plasmon can be many eV wide, and another zero could have counted. Its energy hasn't been tested against measurement."], "caution": "The crystal's structure or ground state is in some doubt; see the notes after the results.", "values": {"unscreened_plasma_energy_of_free_electrons_eV": 5.37, "least_unscreened_plasma_energy_over_polarisations_eV": 2.26, "polarisation_of_plasmon_and_onset": "across c", "lowest_plasmon_eV": 12.18, "interband_onset_eV": null, "reflectance_percent": {"450 nm": 56, "550 nm": 53, "633 nm": 60, "650 nm": 62}, "permittivity_at_633_nm": {"ε1": -2.1, "ε2": 20}, "dip_in_reflectance": {"wavelength_nm": 550, "reflectance_percent": 53}, "interband_ε2": {"0.5 eV": 48, "0.75 eV": 28, "1 eV": 18, "1.25 eV": 21, "1.5 eV": 21, "2 eV": 19, "3 eV": 21, "5 eV": 4.7}, "plasmonic_quality_−ε1/ε2_at_633_nm": 0.1, "colour_CIELAB": {"L*": 79, "a*": 4, "b*": -1, "C*": 4}, "sunlight_absorbed_by_an_opaque_piece_percent": 36, "daylight_through_a_10_nm_film_percent": 22, "width_of_hyperbolic_range_eV": 0.49, "absorption_of_a_small_sphere_in_water_um2_per_um3": {"400 to 700 nm": 13, "700 to 1350 nm": 3.3}, "mean_interband_ε2_from_800_to_2500_nm": 24}, "structure": {"cell": {"a": 4.6, "c": 11.45}, "sites": [["Sr", "2a", 0, 0, 0], ["Zn", "4e", 0, 0, 0.3944], ["Sn", "4d", 0, 0.5, 0.25]], "relaxed_in": "r²SCAN", "starting_structure": "a calculated one from the Alexandria database"}, "ground_state": {"method": "r²SCAN", "program": "dft", "energy_above_hull_meV_per_atom": 25, "magnetic_order": "none"}, "notes_on_the_results": {"notes": ["The free electrons' plasma energy is 5.37 eV (6.4 across c and 2.3 along c). The plasmon is given for light polarised across c, where the crystal conducts best. With the transitions between bands, the lowest plasmon lies at 12.18 eV, where that polarisation's ε₁ rises through zero and ε₂, with the free electrons' part, is 0.37.", "For light polarised across c, the ε₂ of the transitions between bands is already over 1 at 0.3 eV, the lowest energy that is looked at, so no onset is given. A clear window, in which it stays under 1 just above the plasmon, is looked for only where the plasmon lies under 5 eV.", "At 633 nm, by axis, ε is −8.3 + 14i across c and 11 + 30i along c. Depending on the polarisation, it reflects 62% across c and 56% along c, a contrast of 6 points.", "The absorption of a small sphere of it in water has no strong, clear peak between 0.5 and 5 eV, but rises to 96 μm² per μm³ by 5 eV. The sphere's plasmon needs ε₁ near −3.5 and a small ε₂.", "From 0.67 eV to 1.16 eV the crystal is hyperbolic: ε₁ is negative for one polarisation and positive for another, and in both larger in size than ε₂. The loss matters least at 0.84 eV, where ε is −65 + 40i across c and 15 + 5.6i along c. Its lower end is set by the positive ε₁, and just beyond it ε is 8.4 + 8.8i along c. Its upper end is set by the negative ε₁, and just beyond it ε is −28 + 29i across c.", "The remaining notes are on the crystal's structure and ground state.", "The crystal lies 25 meV per atom above another structure of this formula, one from the Materials Project in space group P2_1/m."]}, "run_times": {"this_property": ["r²SCAN single point with independent-particle optics (5 atoms, 512 k-points, 72 bands, k·p interpolation between the k-points): 72 s on 4 vCPUs (Intel Xeon)."]}}